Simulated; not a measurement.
{"formula": "Ga3AlO6", "space_group": "R-3", "property": "electric field gradients and quadrupole couplings", "method": {"name": "r²SCAN", "program": "dft", "known_error": "In our tests on 74 crystals, 83 quadrupole couplings of various elements lay typically 10% from the measured ones, and within 25% four times in five, though small ones can be far off."}, "notes": ["The gradients are for atoms at rest. Vzz is the tensor's principal value of largest size. A coupling is the size of eQVzz/h, for the isotope's tabulated quadrupole moment Q (Stone, IAEA, INDC(NDS)-0833, 2021). A site's number counts its element's sites in the structure's order.", "The remaining notes are on the crystal's structure and ground state.", "The gap in r²SCAN is typically 20 to 30% too narrow, by our tests."], "structure": {"cell": {"a": 4.929, "c": 26.675}, "sites": [["Ga", "6c", 0, 0, 0.0737], ["Ga", "6c", 0, 0, 0.1784], ["Ga", "6c", 0, 0, 0.3213], ["Al", "6c", 0, 0, 0.4258], ["O", "18f", 0.001, 0.2994, 0.3759], ["O", "18f", 0.0109, 0.6955, 0.1246]], "relaxed_in": "r²SCAN", "starting_structure": "an ordered model of a disordered alloy, made by putting other elements into a structure from the Materials Project or the Crystallography Open Database and relaxing it with the learned potential PET-OMat"}, "values": {"sites": {"Ga1": {"Vzz_1e21_V_per_m2": 2.34, "asymmetry": 0.0, "isotope": "69Ga", "quadrupole_coupling_size_MHz": 9.67, "highest_NQR_line_MHz": 4.83}, "Ga2": {"Vzz_1e21_V_per_m2": 3.18, "asymmetry": 0.0, "isotope": "69Ga", "quadrupole_coupling_size_MHz": 13.2, "highest_NQR_line_MHz": 6.58}, "Ga3": {"Vzz_1e21_V_per_m2": 2.51, "asymmetry": 0.0, "isotope": "69Ga", "quadrupole_coupling_size_MHz": 10.4, "highest_NQR_line_MHz": 5.18}, "Al": {"Vzz_1e21_V_per_m2": 0.58, "asymmetry": 0.0, "Vzz_axis": "along c", "isotope": "27Al", "quadrupole_coupling_size_MHz": 2.04, "highest_NQR_line_MHz": 0.613}, "O1": {"Vzz_1e21_V_per_m2": -5.01, "asymmetry": 0.67, "isotope": "17O", "quadrupole_coupling_size_MHz": 3.1, "highest_NQR_line_MHz": 0.866}, "O2": {"Vzz_1e21_V_per_m2": -4.7, "asymmetry": 0.72, "isotope": "17O", "quadrupole_coupling_size_MHz": 2.91, "highest_NQR_line_MHz": 0.806}}}, "ground_state": {"method": "r²SCAN", "program": "dft", "energy_above_hull_meV_per_atom": 21, "magnetic_order": "none"}, "notes_on_the_results": {"notes": ["By Löwdin's projections, Al's p orbital along the axis of Vzz holds 0.41 electrons, and the two across it 0.41 each on average. These counts move charge from anions to cations, so they compare only between sites with like neighbours, and to about 0.03 electron. In our tests an imbalance of under 0.2 electron followed the gradient poorly."]}, "run_times": {"this_property": ["r²SCAN single point with electric field gradients (20 atoms, 242 k-points): 5 s on 16 vCPUs (AMD EPYC).", "r²SCAN single point (20 atoms, 242 k-points): 7 s on 16 vCPUs (AMD EPYC).", "Together these used 3.2 vCPU-minutes."]}}